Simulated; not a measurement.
{"formula": "C14H8N4S2", "space_group": "P2_1/c", "property": "relaxed structure and formation energy", "method": {"name": "r²SCAN+rVV10", "program": "dft", "known_error": "On molecular and organic crystals with hydrogen in our tests, none with a Hubbard U, it put 14 formation energies 0.1 eV per atom below their measured enthalpies, and made volumes 5% too small, on average. Its competing phases and elements may have used any of our builds. Put on one zero, their energies agreed within 0.13 meV per atom in nine of ten, but about one magnetic run in fifty ended in another state."}, "notes": ["The hull is built from a list of measured and predicted phases of these elements, in the same method. Most of those were relaxed by a learned potential and then loosely by DFT, which in a few left the potential's cell as it was.", "The formation energy leaves out zero-point energy, which matters with so much hydrogen.", "The cohesive energy is relative to free atoms, and not to free molecules.", "An organic compound can lie far above the hull and still keep, since its bonds change only over high barriers.", "The groups are judged by their atoms' distances, and leave out bonds to metals.", "A label such as C1 counts that element's sites, in the structure's order.", "The formation energy is relative to graphite, H₂ molecules, N₂ molecules and orthorhombic S₈.", "Our list of phases has no other structure of this formula, so none was compared."], "caution": "Some of these results are doubtful; see the notes after them.", "values": {"formation_energy_eV_per_atom": 0.104, "energy_above_hull_meV_per_atom": 262, "cohesive_energy_eV_per_atom": 5.32, "band_gap_eV": 1.79, "gap_is_direct": true, "least_direct_gap_eV": 1.79, "density_g_per_cm3": 1.67, "volume_Å3_per_atom": 10.54, "magnetic_order": "none", "covalent_groups_of_non_metals_per_formula_unit": {"C14H8N4S2": 1}, "dimensions_of_bonding": 0, "is_polar": false, "nearest_neighbours_Å": {"C–H": 1.08, "C–N": 1.33, "C–C": 1.38, "C–S": 1.72}, "neighbours": {"C1 and C7": "2 C at 1.38 to 1.44 Å (114 to 127° apart) and 1 S at 1.72 to 1.75 Å", "C2 and C3": "1 H at 1.09 Å, 1 N at 1.33 Å and 1 C at 1.40 Å (N–C–C 123°)", "C4": "1 H at 1.09 Å and 2 N at 1.33 and 1.34 Å (N–C–N 126°)", "C5": "3 C (2 at 1.40 and 1 at 1.44 Å)", "C6": "1 H at 1.08 Å and 2 C at 1.38 and 1.40 Å (C–C–C 111°)", "H1, H2, H3 and H4": "1 C at 1.08 to 1.09 Å", "N1 and N2": "2 C at 1.33 to 1.34 Å (117° apart)", "S": "2 C at 1.72 and 1.75 Å (91° apart)"}, "lowest_mixture_of_other_formulas": [{"formula": "C", "share_of_atoms": 0.452}, {"formula": "C3H6N6", "space_group": "P2_1/c", "share_of_atoms": 0.238, "formation_energy_eV_per_atom": -0.23}, {"formula": "(NH4)2S5", "space_group": "P2_1/c", "share_of_atoms": 0.179, "formation_energy_eV_per_atom": -0.3, "structure_is_from": "the Materials Project"}, {"formula": "(NH4)2S", "space_group": "Fm-3m", "share_of_atoms": 0.131, "formation_energy_eV_per_atom": -0.377, "structure_is_from": "OQMD"}], "energy_above_that_mixture_meV_per_atom": 262}, "structure": {"cell": {"a": 4.328, "b": 10.899, "c": 12.965, "beta": 105.19}, "sites": [["C", "4e", 0.0356, 0.0614, 0.0136], ["C", "4e", 0.1365, 0.5462, 0.2047], ["C", "4e", 0.1426, 0.3344, 0.2431], ["C", "4e", 0.2342, 0.583, 0.8949], ["C", "4e", 0.2846, 0.0508, 0.7703], ["C", "4e", 0.3051, 0.0784, 0.1002], ["C", "4e", 0.4385, 0.5322, 0.6405], ["H", "4e", 0.2301, 0.6388, 0.2191], ["H", "4e", 0.2379, 0.2466, 0.7898], ["H", "4e", 0.4078, 0.1663, 0.1293], ["H", "4e", 0.4444, 0.5965, 0.9616], ["N", "4e", 0.1132, 0.6824, 0.8388], ["N", "4e", 0.121, 0.0312, 0.3767], ["S", "4e", 0.2339, 0.6572, 0.5693]], "relaxed_in": "r²SCAN+rVV10", "before_relaxation": {"source": "a measured one from the Crystallography Open Database", "space_group": "P2_1/c", "cell": {"a": 4.443, "b": 11.019, "c": 13.131, "beta": 106.82}, "sites": [["C", "4e", 0.032, 0.06, 0.0138], ["C", "4e", 0.1306, 0.543, 0.2048], ["C", "4e", 0.1367, 0.3365, 0.2463], ["C", "4e", 0.2375, 0.585, 0.8917], ["C", "4e", 0.2775, 0.0511, 0.7716], ["C", "4e", 0.3035, 0.0786, 0.1013], ["C", "4e", 0.4406, 0.5313, 0.6389], ["H", "4e", 0.2177, 0.6202, 0.2177], ["H", "4e", 0.2258, 0.2296, 0.7884], ["H", "4e", 0.3783, 0.154, 0.1292], ["H", "4e", 0.4167, 0.597, 0.9486], ["N", "4e", 0.1201, 0.6822, 0.8352], ["N", "4e", 0.1278, 0.0283, 0.3764], ["S", "4e", 0.2395, 0.6549, 0.5675]]}}, "measured": ["Measured at 150 K: a = 4.443 Å, b = 11.019 Å, c = 13.131 Å and β = 106.82° (Journal of Organic Chemistry, 2008; COD 4023479). The relaxed volume is 4.1% smaller. In the measured cell, the relaxed fractional coordinates put every atom but H within 0.07 Å of its measured place, and every H within 0.22 Å. A measured place of H is often rough, above all where it was found with X-rays, which hardly see H and put it too near the atom that it is bonded to."], "notes_on_the_results": {"notes": ["DFT reaches this structure both by itself and after a learned potential has taken the relaxation's first steps. No distortion of lower symmetry was looked for, except any that an order of spins or orbitals brings, so the crystal may be unstable against one.", "The strongest bonds, judged by their lengths, form separate C₁₄H₈N₄S₂ groups, and the shortest contact between those is H–H at 2.32 Å. Between atoms other than H it is C–S at 3.26 Å.", "No moments survive from a start with parallel spins.", "The band gap is direct, at a point near k = (0.49, 0, −0.66). The valence bands are as high at the zone-boundary point k = (0.5, 0, 0), to within 0.01 eV. Here k is in the reciprocal axes of the conventional cell.", "In our tests on crystals of molecules, so narrow a gap in r²SCAN+rVV10 was typically 25 to 40% narrower than HSE06's, which may itself be too narrow."]}, "run_times": {"relaxation_and_ground_state": ["The learned potential PET-MAD, first guess at the structure, which DFT may not use (56 atoms): 28 s on 4 vCPUs (AMD EPYC).", "r²SCAN+rVV10 single point, 2 runs (56 atoms, spin-polarised): 11 s (16 k-points) and 13 s (20 k-points) on 16 vCPUs (AMD EPYC).", "r²SCAN+rVV10 relaxation, 5 runs (56 atoms): from 11 s (20 k-points, 3 steps) to 28 s (16 k-points, 13 steps) on 16 vCPUs (AMD EPYC), summing to 85 s.", "r²SCAN+rVV10 single point with band energies, 4 runs (56 atoms, 20 k-points): from 8 s (bands at 6 k-points) to 22 s (bands at 53 k-points) on 16 vCPUs (AMD EPYC), summing to 52 s.", "Together these used 45 vCPU-minutes."]}}